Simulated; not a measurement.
{"formula": "NiCoSe4", "space_group": "P2/m", "property": "electric field gradients and quadrupole couplings", "method": {"name": "r²SCAN+rVV10", "program": "our DFT code", "known_error": "In our tests on 74 crystals, 83 quadrupole couplings of various elements lay typically 10% from the measured ones, and within 25% four times in five, though small ones can be far off."}, "notes": ["The gradients are for atoms at rest. Vzz is the tensor's principal value of largest size. A coupling is the size of eQVzz/h, for the isotope's tabulated quadrupole moment Q (Stone, IAEA, INDC(NDS)-0833, 2021). A site's number counts its element's sites in the structure's order.", "The gradient at Ni is less sure than the known error says. In our repeats of gradients over 0.3 × 10²¹ V/m² that passed our other checks, our DFT code's and VASP's sizes differed by over a quarter at 17 of 48 sites of Ni and 12 of 44 of Ir, against 4% of all others."], "caution": "Some of these results are doubtful; see the notes after them.", "values": {"sites": {"Ni": {"Vzz_1e21_V_per_m2": 1.41, "asymmetry": 0.45, "isotope": "61Ni", "quadrupole_coupling_size_MHz": 5.51, "highest_NQR_line_MHz": 2.84}, "Co": {"Vzz_1e21_V_per_m2": 2.36, "asymmetry": 0.15, "Vzz_axis": "along a", "isotope": "59Co", "quadrupole_coupling_size_MHz": 23.9, "highest_NQR_line_MHz": 5.12}, "Se1": {"Vzz_1e21_V_per_m2": 14.4, "asymmetry": 0.22}, "Se2": {"Vzz_1e21_V_per_m2": 8.41, "asymmetry": 0.71}}}, "structure": {"cell": {"a": 4.989, "b": 3.527, "c": 6.094, "beta": 91.57}, "sites": [["Ni", "1a", 0, 0, 0], ["Co", "1f", 0, 0.5, 0.5], ["Se", "2m", 0.2474, 0, 0.3461], ["Se", "2n", 0.2384, 0.5, 0.837]], "relaxed_in": "r²SCAN+rVV10", "starting_structure": "a calculated one from the Alexandria database"}, "ground_state": {"method": "r²SCAN+rVV10", "program": "our DFT code", "energy_above_hull_meV_per_atom": 10, "magnetic_order": "none"}, "notes_on_the_results": {"notes": ["By Löwdin's projections, Co's d orbitals hold 7.83 electrons, and dxy + dx²−y² − (dxz + dyz)/2 − dz² is +0.02, with z along the axis of Vzz. These counts move charge from anions to cations, so they compare only between sites with like neighbours, and to about 0.03 electron. A positive imbalance makes Vzz more positive, but uneven p orbitals, which aren't counted, often outweigh it.", "At Ni, Se1 and Se2, a coarser mesh of k-points may change the gradient by up to a quarter, or by 0.04 × 10²¹ V/m² where it is small."]}, "run_times": {"this_property": ["Our DFT code, r²SCAN+rVV10 single point with electric field gradients, 2 runs (6 atoms): 17 s (1,728 k-points) and 34 s (3,672 k-points) on 16 vCPUs (AMD EPYC).", "Our DFT code, r²SCAN+rVV10 single point (6 atoms, 800 k-points): 16 s on 16 vCPUs (AMD EPYC).", "Together these used 18 vCPU-minutes."]}}